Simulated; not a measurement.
{"formula": "Sr2P2S6", "space_group": "P2_1/c", "property": "spin–orbit splittings at the band edges", "method": {"name": "r²SCAN with spin–orbit coupling", "program": "dft", "known_error": "In our tests on 11 semiconductors with no atom heavier than tellurium, r²SCAN's split-off energies were typically 5% under the measured ones (in Carrier and Wei, arXiv:cond-mat/0403409), while its gaps are usually too narrow, and its spin splittings have had only one test against measurement (Sakano et al., arXiv:1205.3005)."}, "notes": ["The bands, and so the gap, were made self-consistent with spin–orbit coupling, with no atom moved.", "The crystal has an inversion, which with time reversal keeps every level twofold, so no band's spins are split.", "Coordinates of k are in the reciprocal axes of the conventional cell.", "The remaining notes are on the crystal's structure and ground state.", "The gap in r²SCAN is typically 20 to 30% too narrow, by our tests."], "structure": {"cell": {"a": 6.718, "b": 7.63, "c": 11.441, "beta": 124.26}, "sites": [["Sr", "4e", 0.2092, 0.1133, 0.2493], ["P", "4e", 0.1285, 0.6071, 0.0655], ["S", "4e", 0.0894, 0.2024, 0.9415], ["S", "4e", 0.2794, 0.688, 0.9633], ["S", "4e", 0.3602, 0.5037, 0.2588]], "relaxed_in": "r²SCAN", "starting_structure": "a calculated one from the Materials Project"}, "values": {"r²SCAN_gap_without_the_coupling_eV": 3.56, "r²SCAN_gap_with_the_coupling_eV": 3.55, "valence_top_at": "zone-boundary point k = (0.5, 0, 0)", "conduction_bottom_at": "zone-boundary point k = (0.5, 0, 0)", "valence_spin_splitting_meV": 0, "valence_spin_splitting_coefficient_α_eV_Å": 0, "conduction_spin_splitting_meV": 0, "conduction_spin_splitting_coefficient_α_eV_Å": 0}, "ground_state": {"method": "r²SCAN", "program": "dft", "energy_above_hull_meV_per_atom": 0, "magnetic_order": "none"}, "notes_on_the_results": {"notes": ["Without the coupling, neither edge is a threefold level that lies clear of the other bands, so no split-off energy is given."]}, "run_times": {"this_property": ["r²SCAN+SOC single point with band energies (20 atoms, 24 k-points, with a search for the band edges): 18 min on 16 vCPUs (AMD EPYC)."]}}